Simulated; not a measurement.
{"formula": "Ni2Ta9S6", "space_group": "P-62m", "property": "electron–phonon coupling and superconductivity", "method": {"name": "An attempt at harmonic phonons and their coupling to the electrons by linear response in PBEsol, with spin–orbit coupling, and then at the isotropic Eliashberg equations, with an assumed μ* of 0.13, the conventional value (arXiv:cond-mat/9604124), which we take at the phonons' root mean square energy", "program": "dft"}, "notes": ["The second relaxation has no spin–orbit coupling.", "It's in PBEsol since we don't run r²SCAN's linear response with spin–orbit coupling."], "caution": "Some of these results are doubtful; see the notes after them.", "structure": {"cell": {"a": 10.145, "c": 3.387}, "sites": [["Ni", "2c", "1/3", "2/3", 0], ["Ta", "3f", 0.4538, 0, 0], ["Ta", "6k", 0.199, 0.737, 0.5], ["S", "3f", 0.7037, 0, 0], ["S", "3g", 0.2712, 0, 0.5]], "relaxed_in": "r²SCAN", "starting_structure": "a calculated one from the Materials Project"}, "values": {"electron_phonon_coupling_lambda": null, "superconducting_temperature_K": null}, "ground_state": {"method": "r²SCAN", "program": "dft", "energy_above_hull_meV_per_atom": 0, "magnetic_order": "none"}, "notes_on_the_results": {"notes": ["No value is given. It is a semimetal or a poor metal, with a plasma energy of 1.4 eV in PBEsol, whose few carriers depend too much on the functional and the mesh.", "The run's numbers follow all the same. They may be far off.", "The DFT code relaxed the crystal again in PBEsol, where its volume is 2.1% smaller. Linear response gave its harmonic phonons and their coupling to the electrons, with spin–orbit coupling, on a mesh that stands for a supercell 13 Å wide. The electrons' smearing of 0.4 eV, with which the phonons were calculated, can hide a weak charge-density wave. For the sums over the Fermi surface, the phonons and their coupling were interpolated onto a much denser mesh.", "Coupling: λ = 0.42, with 0.41 states per eV per atom at PBEsol's Fermi level. The phonons that couple have a logarithmic mean of 15.8 meV and a root mean square of 20.4 meV, so λ⟨ω²⟩ = 175 meV². That product goes inversely as the mass of the atoms that move, so it weighs light atoms most, and compares the strength of scattering only between crystals of like masses. The highest phonon is 55.9 meV.", "Phonons under 14.8 meV give half of λ. By wavevector, the 28% of the zone that couples most strongly gives half. The three lowest of the 51 branches give 16%. By the atoms that move, Ni gives 0.08, Ta gives 0.29 and S gives 0.06.", "Transition: the isotropic Eliashberg equations give 0.41 K with an assumed repulsion of μ* = 0.13 at the phonons' root mean square energy, 0.88 K with 0.10 and 0.15 K with 0.16. McMillan's formula gives 0.48 K, and Allen and Dynes's 0.48 K.", "The anisotropic equations, which let the gap vary over the Fermi surface as it can in a clean crystal, and follow the density of states away from the Fermi level, give 0.46 K. At a quarter of that temperature, the middle 90% of the states at the Fermi level have gaps of 0.052 to 0.084 meV, a spread of 48% of their mean. With a transition under 1 K, that spread is unsure, and isn't among the values.", "The coupling makes the electrons 1 + λ = 1.42 times as heavy, and with that their heat capacity over the temperature is γ = 23.07 mJ/(mol K²) per formula unit. The bands alone give a plasma energy of E = 1.4 eV and a Fermi speed of v = 0.18 × 10⁶ m/s, in the mean over directions. Without defects, the London penetration depth is then ħc√(1 + λ)/E = 168 nm. Mitrović's fit gives a superconducting gap of Δ = 0.0618 meV for the isotropic transition, and so a coherence length of ħv/(πΔ(1 + λ)) = 429 nm.", "With an eighth of the points on the mesh for the Fermi surface, λ comes out 2% lower, and the transition within 0.1 K. The full mesh's density of states is within 3% of the converged one. The phonons' own mesh wasn't refined."], "on_the_method": {"known_error": "In our tests on 11 heavy superconductors it gave 0.4 to 3.4 times the measured transition temperatures, and typically 0.8 times. Those runs had passed the checks that this one failed."}}, "run_times": {"this_property": ["PBEsol single point, 2 runs (17 atoms): 15 s (63 k-points) and 39 s (375 k-points) on 4 vCPUs (Intel Xeon).", "PBEsol relaxation (17 atoms, 176 k-points, 7 steps): 20 s on 16 vCPUs (Intel Xeon).", "PBEsol+SOC DFPT electron–phonon coupling with its ground state, Boltzmann resistivity and Eliashberg equations (17 atoms, 128 k-points, 16-point q-mesh, 3,456-point fine k- and q-mesh): 2.3 h on 60 vCPUs (Intel Xeon).", "Together these used 139 vCPU-hours."]}}